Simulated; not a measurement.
{"formula": "Rb3NpF8", "space_group": "I4/mmm", "property": "relaxed structure and formation energy", "method": {"name": "r²SCAN+U (U = 1 eV on Np)", "program": "dft", "known_error": "On 18 oxides and halides of Np and Pu in our tests, each left out of the fit of its elements' energies, it missed measured formation enthalpies by 0.04 eV per atom on average, but, partly against estimated enthalpies, it put some halides 0.05 to 0.27 too low."}, "notes": ["A learned potential took the relaxation's first steps, and DFT finished it. No distortion of lower symmetry was looked for, except any that an order of spins or orbitals brings, so the crystal may be unstable against one.", "The values with spin–orbit coupling rest on a further run, with no atom moved and the spins started along c. All the others leave it out.", "The hull is built from a list of measured and predicted phases of these elements, in the same method. Most of those were relaxed by a learned potential and then loosely by DFT, which in a few left the potential's cell as it was.", "The energies of the metals with a U, and of O₂, F₂ and Cl₂, each have a shift that is fitted to measured formation enthalpies.", "In our tests on halides, partly against estimated enthalpies, the method favoured trivalent Np too much, by up to 0.25 eV per atom, which bears on the energy above the hull.", "A label such as Rb1 counts that element's sites, in the structure's order.", "The formation energy is relative to bcc Rb, Np's fitted energy and F₂'s fitted energy.", "Our list of phases has no other structure of this formula, so none was compared.", "The moments on neptunium are the spins alone, without the orbital moment, which opposes the spin and is usually as large or larger. The real moments on neptunium, and their order, may be quite different, or they may vanish.", "Neptunium has no stable isotope, so this crystal is radioactive.", "The formation energy isn't corrected for spin–orbit coupling.", "In our tests on NpO₂ and PuO₂, the gap in r²SCAN+U was 0.9 to 1.4 eV too narrow (against the measured gaps in McCleskey et al., J. Appl. Phys. 113, 013515, 2013).", "r²SCAN+U can choose the wrong magnetic order, or give one to a crystal that really has none."], "caution": "Some of these results are doubtful; see the notes after them.", "values": {"formation_energy_eV_per_atom": -3.351, "energy_above_hull_meV_per_atom": 0, "band_gap_eV": 1.62, "gap_is_direct": true, "least_direct_gap_eV": 1.62, "density_g_per_cm3": 4.67, "volume_Å3_per_atom": 19.13, "magnetic_order": "ferromagnetic", "kind_of_order_is_decided_in_this_method": false, "net_moment_μB_per_formula_unit": 2.0, "band_gap_with_spin_orbit_eV": 1.55, "dimensions_of_bonding": 3, "is_polar": false, "nearest_neighbours_Å": {"Np–F": 2.19, "Rb–F": 2.83}, "neighbours": {"Rb1": "8 F at 2.86 Å [distorted RbF₈ cube]", "Rb2": "8 F at 2.83 Å [distorted RbF₈ cube]", "Np": "8 F at 2.19 Å [NpF₈ cube]", "F": "1 Np at 2.19 Å and 3 Rb (2 at 2.83 and 1 at 2.86 Å)"}, "lowest_mixture_of_other_formulas": [{"formula": "Rb2NpF7", "space_group": "C2/c", "share_of_atoms": 0.833, "formation_energy_eV_per_atom": -3.419, "structure_is_by_analogy": true}, {"formula": "RbF", "space_group": "Fm-3m", "share_of_atoms": 0.167, "formation_energy_eV_per_atom": -2.881, "structure_is_from": "the Materials Project"}], "energy_above_that_mixture_meV_per_atom": -21}, "structure": {"cell": {"a": 6.165, "c": 12.08}, "sites": [["Rb", "2a", 0, 0, 0], ["Rb", "4d", 0, 0.5, 0.25], ["Np", "2b", 0, 0, 0.5], ["F", "16m", 0.2058, 0.2058, 0.3957]], "relaxed_in": "r²SCAN+U (U = 1 eV on Np)", "before_relaxation": {"source": "a calculated one from the Alexandria database", "space_group": "I4/mmm", "cell": {"a": 6.239, "c": 12.27}, "sites": [["Rb", "2a", 0, 0, 0], ["Rb", "4d", 0, 0.5, 0.25], ["Np", "2b", 0, 0, 0.5], ["F", "16m", 0.2044, 0.2044, 0.3959]]}}, "notes_on_the_results": {"notes": ["The lowest orders that were compared lie within 1 meV per magnetic atom of each other, so in this method the crystal would order only below about 10 K, if at all, unless other pairs of spins couple more strongly.", "The relaxed crystal is itself among the listed phases, one from Alexandria.", "The magnetic order is undecided, since the lowest states are too close to rank with confidence.", "Occupations of the f shells' natural orbitals, out of 1 for each spin, with U = 1 eV on Np: Np, majority 0.99 × 2, 0.19, 0.15 × 2, 0.11, 0.10 and minority 0.18, 0.12 × 2, 0.10, 0.07, 0.05 × 2. These 5f orbitals are found without spin–orbit coupling, which would mix them, so the real states are combinations of them.", "The electrons with a U may settle in several states, and this is the lowest that a search found in this cell.", "The band gap is direct, at Γ. Both edges of the gap belong to the majority spin. The valence bands are as high at the zone-boundary point k = (0.5, 0.5, 0), to within 0.01 eV. Here k is in the reciprocal axes of the conventional cell."]}, "run_times": {"relaxation_and_ground_state": ["The learned potential PET-OMat, first guess at the structure, which DFT may not use (12 atoms): 14 s on 4 vCPUs (AMD EPYC).", "r²SCAN+U single point, 10 runs: from 10 s (12 atoms, 36 k-points, spin-polarised) to 29 s (12 atoms, 200 k-points, spin-polarised) on 4 vCPUs, summing to 3.2 min.", "r²SCAN+U single point, 3 runs (spin-polarised): from 8 s (12 atoms, 36 k-points) to 48 s (24 atoms, 100 k-points) on 16 vCPUs, summing to 71 s.", "r²SCAN+U search for the lowest filling of the orbitals, 2 runs (12 atoms, 16 k-points, spin-polarised, light settings): 13 to 34 s each on 4 vCPUs (AMD EPYC).", "r²SCAN+U relaxation (12 atoms, 36 k-points, spin-polarised, 5 steps): 53 s on 4 vCPUs (Intel Xeon).", "r²SCAN+U single point with band energies, 2 runs (12 atoms, 200 k-points, spin-polarised): 10 s (bands at 14 k-points) and 22 s (bands at 51 k-points) on 16 vCPUs.", "r²SCAN+U single point with band energies (12 atoms, 32 k-points, bands at 10 k-points, spin-polarised): 42 s on 4 vCPUs (Intel Xeon).", "r²SCAN+U+SOC single point with band energies (12 atoms, 32 k-points, bands at 10 k-points): 23 s on 16 vCPUs (AMD EPYC).", "Together these used 57 vCPU-minutes."]}}